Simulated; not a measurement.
{"formula": "Ag2MgGeS4", "space_group": "I-4", "property": "lattice thermal conductivity", "of": {"temperature_K": 600}, "method": {"name": "the phonons' Boltzmann equation with three-phonon, four-phonon and isotope scattering, and wave-like tunnelling between branches, on forces from r²SCAN", "program": "The DFT code, phono3py 4.13 and FourPhonon 1.3, with our own scripts for the force constants", "known_error": "In our tests near 300 K, some in PBEsol, crystals that were too anharmonic for this method or had imaginary modes came out at 0.3 to 4 times the measured value."}, "notes": ["The crystal is taken as perfectly ordered, and any mixing of its elements on one kind of site, as in a solid solution, would usually lower the conductivity, and greatly if their masses differ widely.", "An element's sites are numbered in the order in which the structure lists them.", "Wavevectors q are in the reciprocal axes of the conventional cell.", "The remaining notes are on the crystal's structure and ground state.", "r²SCAN puts Cu's and Ag's filled d levels too high, so such a compound's gap is typically 0.6 to 1.1 eV too narrow, and can close."], "caution": "Some of these results are doubtful; see the notes after them.", "structure": {"cell": {"a": 5.754, "c": 10.812}, "sites": [["Ag", "2a", 0, 0, 0], ["Ag", "2c", 0, 0.5, 0.25], ["Mg", "2b", 0, 0, 0.5], ["Ge", "2d", 0, 0.5, 0.75], ["S", "8g", 0.217, 0.2689, 0.6314]], "relaxed_in": "r²SCAN", "starting_structure": "a calculated one, made by putting other elements into a structure from the Materials Project or the Crystallography Open Database and relaxing it with the learned potential PET-OMat"}, "values": {"conductivity_W_per_m_K": null}, "ground_state": {"method": "r²SCAN", "program": "dft", "energy_above_hull_meV_per_atom": 3, "magnetic_order": "none"}, "notes_on_the_results": {"notes": ["The conductivity isn't settled, since in displacements as large as thermal motion's at 600 K the cubic forces are 30.8% of the harmonic ones, and we trust force constants of the lattice at rest only up to 30%. The fitted force constants give no imaginary phonon.", "Its phonons' widths are on average 12.5% of their frequencies, where we trust this perturbation theory only up to 8%. Without four-phonon scattering, whose calculated rates are unsure once they are so high, the mean width would be 7.7%. The solution itself came to 0.44 W/(m K), as a mean over directions. That and the figures below may be far off, and count as no values. In our tests, crystals that were too anharmonic mostly came out at 0.4 to 0.9 times their measured conductivities, but CuI at 4 times. The force constants were fitted to the forces in 178 randomly displaced supercells, with Born charges found by perturbation theory with r²SCAN.", "By direction, the solution came to 0.45 W/(m K) in the plane of a and b, and 0.42 along c.", "The heat capacity is 1.80 MJ/(m³ K). In displacements as large as classical thermal motion's, the cubic forces are 31% of the harmonic ones. The strongest bonds set that figure, which says little of a loosely held atom. Over all the modes, most of which carry little heat, the phonons' widths are on average 12.5% of their frequencies, and would be 7.7% without four-phonon scattering. Four-phonon collisions make 45% of the scattering of those that carry the heat.", "Half of the heat is carried by phonons below 35 cm⁻¹, and nine tenths below 222, in a spectrum that reaches 410 and whose widest gap runs from 284 to 310. Half is carried by free paths of over 1.9 nm, in modes that hold 1.2% of the heat capacity. Half is carried by phonons that are faster than 1.5 km/s, and half by those that live longer than 1.5 ps. These medians follow whichever modes still carry the heat, so more scattering can raise them.", "By frequency, in steps of 50 cm⁻¹ from zero, the shares of the heat are 66, 10, 9, 3, 2, 2 and 3%, with 4% above 350. By branch, counted from the lowest at each wavevector, the first 6 carry 23, 22, 9, 5, 11 and 4%, and the other 18 together 25%.", "These are the 8 modes with the largest shares of the heat on this mesh of 1,210 wavevectors, each with its number of equivalent wavevectors, its frequency, speed and lifetime, and their joint share: branch 2 at q = (1/11, 0, 0), ×4, 12 cm⁻¹, 2.2 km/s, 16 ps, 5.1%; branch 1 at q = (1/11, 0, 1/5), ×8, 12 cm⁻¹, 1.5 km/s, 14 ps, 3.9%; branch 1 at q = (1/11, 0, 0), ×4, 10 cm⁻¹, 2.0 km/s, 11 ps, 2.7%; branch 3 at q = (1/11, 0, 0), ×4, 22 cm⁻¹, 4.0 km/s, 2.3 ps, 2.5%; branch 2 at q = (1/11, 0, 1/5), ×8, 19 cm⁻¹, 2.1 km/s, 4.2 ps, 2.4%; branch 1 at q = (1/11, 1/11, 1/5), ×8, 16 cm⁻¹, 1.7 km/s, 7.3 ps, 2.3%; branch 3 at q = (0, 0, 1/5), ×2, 25 cm⁻¹, 3.7 km/s, 4.0 ps, 2.2%; branch 2 at q = (1/11, 1/11, 1/5), ×8, 17 cm⁻¹, 1.7 km/s, 6.5 ps, 2.1%. The modes nearest Γ also stand for the longer waves that the mesh misses, so their shares, and those of the lowest frequencies, depend on the mesh. The four-phonon rates are sampled at random, so the lifetime and share of a mode that is scattered mostly that way can be far off.", "It would be 54% higher without four-phonon scattering, the same with one isotope of each element, and the same by relaxation times, which treat every collision as resisting the flow. Tunnelling between modes gives 55% of it, or 0.24 W/(m K), which is left out of the shares of the heat above. Our own correction for the longest sound waves, which phono3py's mesh samples poorly, gives 5% of the conductivity. In grains of 100 nm, whose walls scatter every phonon, it is 0.42 W/(m K), or 95% as much. Of the heat in those grains, tunnelling aside, half is carried below 38 cm⁻¹ and nine tenths below 260, and the lowest three branches carry 51%. With the bulk crystal's tunnelling, the conductivity within such a grain is 0.43 W/(m K) along a, 0.43 along b and 0.41 along c. Tunnelling isn't calculated again for the mean values without four-phonon scattering, with one isotope of each element and in grains, but is held at 0.24 W/(m K).", "By the fitted force constants, the lowest optical mode at Γ is 31 cm⁻¹, moving the atoms mostly perpendicular to c, with 82% of its kinetic energy on Ag (42% on Ag2 and 40% on Ag1) and 15% on S; and the lowest mode of the waves that double the cell, at q = (1/2, 0, 1/2), is 32 cm⁻¹, with 78% of its kinetic energy on Ag (49% on Ag2 and 29% on Ag1) and 16% on S. Under 40 cm⁻¹ the fit can be off by tens of cm⁻¹, and can hide a weak instability.", "At 600 K its phonons are strongly damped. Heat then also shifts their frequencies, which is left out, and can change the value by a third or more.", "A separate calculation of its harmonic spectrum, by frozen waves, found no imaginary mode at its own wavevectors."]}, "run_times": {"this_property": ["Drawing of randomly displaced supercells: 1 s on 4 vCPUs (AMD EPYC).", "r²SCAN single point, 64 runs: from 7 s to 15 s (both of those: 40 atoms, 9 k-points) on 16 vCPUs (AMD EPYC), summing to 11 min.", "r²SCAN single point, 118 runs: from 12 s (24 atoms, 9 k-points) to 32 s (32 atoms, 12 k-points) on 4 vCPUs (AMD EPYC), summing to 42 min.", "r²SCAN DFPT permittivity and Born charges with their ground state (8 atoms, 75 k-points, further k-points of its own for the field's response): 20 s on 16 vCPUs (AMD EPYC).", "phono3py and FourPhonon, phonon Boltzmann transport with three-phonon scattering and randomly sampled four-phonon processes, after a fit of force constants to given forces (8 atoms, 1,210 three-phonon q-points): 2.5 min on 16 vCPUs (AMD EPYC).", "Together these used 6.4 vCPU-hours."]}}